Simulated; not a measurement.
{"formula": "Y2Rh2Pd", "space_group": "P4/mbm", "property": "Bader charges", "method": {"name": "r²SCAN, with Bader's analysis of the density", "program": "our DFT code", "known_error": "In our tests on over 100 crystals, our DFT code's and VASP's mean charges of an element differed by 0.01 e in the median, and by about 0.3 e at most, in perchlorates, where our DFT code's match a calculation with all the electrons."}, "notes": ["A Bader charge is not an oxidation state: in a salt it's usually smaller, and in an alloy it also counts how the atoms share the space.", "Our own script averages the atoms' charges, and gives any maximum of the density on a bond between two like atoms of a non-metal or metalloid to those atoms.", "Electrons between the atoms, as in an electride, count as an atom's unless the density has a maximum there."], "values": {"mean_charges_e": {"Y": 1.68, "Rh": -1.25, "Pd": -0.86}, "mean_basin_volumes_Å3": {"Y": 14.7, "Rh": 22.5, "Pd": 23.8}}, "structure": {"cell": {"a": 7.157, "c": 3.832}, "sites": [["Y", "4g", 0.177, 0.677, 0], ["Rh", "4h", 0.3694, 0.8694, 0.5], ["Pd", "2b", 0, 0, 0.5]], "relaxed_in": "r²SCAN", "starting_structure": "a calculated one from the Alexandria database"}, "ground_state": {"method": "r²SCAN", "program": "our DFT code", "energy_above_hull_meV_per_atom": 74, "magnetic_order": "none"}, "run_times": {"this_property": ["Our DFT code, r²SCAN single point with Bader charges (10 atoms, 448 k-points): 26 s on 4 vCPUs (AMD EPYC)."]}}